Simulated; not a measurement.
{"formula": "CdZnTe2", "space_group": "R3m", "property": "point defect", "of": {"defect": "interstitial H"}, "method": {"name": "r²SCAN+rVV10 supercell at one k-point, searched from several starting structures in PBEsol, corrected for its size, and set against HSE06's band edges", "program": "VASP 6.6.1, with our DFT code for the band edges and the permittivity, and pydefect 0.10.1 for the correction", "known_error": "Hydrogen's levels were 0.07 eV from measured ones on average in eight semiconductors; formation energies were 0.5 eV off for Schottky and Frenkel pairs, nearly all in halides, and a like calculation of neutral oxygen vacancies was 0.8 eV off."}, "notes": ["Charges from +1 to −1 were calculated, in a supercell of 48 atoms whose images lie 11.8 Å apart. There, at one mean-value k-point, away from Γ, VASP relaxed twelve defect structures with PBEsol, and then, with r²SCAN+rVV10, the best at each charge that the defect held. A relaxation stops, often at its first step in the second functional, once it is predicted to gain under 4 meV more in the first or 8 meV in the second, and that gain is counted. One that runs out of steps may have up to 50 meV left. The size correction (after Kumagai and Oba) uses a static permittivity of 10.5 to 10.7 by axis.", "H₂ is taken as no richer than at 1000 K and 1 bar, and all else is at 0 K.", "Only its likeliest places were calculated, so a lower one may have been missed. Only the nearest neighbours are listed, so longer bonds may be left out.", "The remaining notes are on the crystal's structure and ground state.", "The gap in r²SCAN+rVV10 is typically 20 to 30% too narrow, by our tests.", "With spin–orbit coupling a gap in r²SCAN+rVV10 is usually too narrow, so it needn't be nearer the real one than the gap without."], "structure": {"cell": {"a": 4.446, "c": 21.933}, "sites": [["Cd", "3a", 0, 0, 0], ["Zn", "3a", 0, 0, 0.4977], ["Te", "3a", 0, 0, 0.128], ["Te", "3a", 0, 0, 0.6176]], "relaxed_in": "r²SCAN+rVV10", "starting_structure": "a calculated one from the Alexandria database"}, "values": {"host_band_gap_eV": 1.69, "stable_charges": [1, -1], "transition_levels": [{"charges": "+1/-1", "above_valence_band_eV": 0.87, "below_conduction_band_eV": 0.82}], "formation_energy_with_fermi_level_at_valence_band_top_eV": {"+1": 1.23, "-1": 2.96}, "formation_energy_with_fermi_level_in_mid_gap_eV": 2.07, "growth_for_these_energies": {"favours_the_defect": "most", "chemical_potentials_from_elements_at_0_K_eV": {"H": -0.71}, "in_equilibrium_with": ["H₂ gas at 1000 K and 1 bar"]}}, "ground_state": {"method": "r²SCAN+rVV10", "program": "our DFT code", "energy_above_hull_meV_per_atom": 21, "magnetic_order": "none"}, "notes_on_the_results": {"notes": ["Aligned by the mean electrostatic potential, HSE06's valence-band top lies 0.23 eV below r²SCAN+rVV10's, and its conduction-band bottom 0.22 eV above r²SCAN+rVV10's, whose gap is 1.23 eV with the supercell's settings. These values leave out spin–orbit coupling, which narrows the ground state's gap by 0.27 eV. Unless it is said below, a deep level stays put while those edges move, so its depth changes by that edge's shift.", "The level (+1/−1) takes more than one electron at once (negative U), and there the charge 0 lies 0.33 eV higher with its electron self-trapped (and its self-interaction taken out).", "At a charge of +1, it has 1 Te at 1.71 Å and 1 Zn at 2.06 Å. At a charge of −1, it has 1 Zn at 1.62 Å, and one Zn atom has moved 1.1 Å towards it.", "The following capture's numbers are only for information, and aren't settled, since one of its two states is never stable. At a charge of 0 the defect can capture a hole from the valence-band top, which frees 1.20 eV. The atoms then move, by 4.2 amu^½ Å in mass-weighted distance, and give 0.65 eV to phonons, so the emission peaks at 0.55 eV. Of that relaxation, 0.05 eV is the correction for the cell's size, mostly for the ions' polarisation beyond it. The motion and its forces are only those within the cell. By the forces that set off that motion, the phonons' mean energy is 120 meV, and so the Huang–Rhys factor is 5.4. That makes the band 0.66 eV wide at half its height in the cold, and 0.66 eV at 300 K. The two states' parabolas cross 0.12 eV up, which is the classical barrier to capture without light. Any error in HSE06's gap passes into these energies. This capture is at the level (+1/0), 1.20 eV above the valence-band top and 0.49 eV below the conduction-band bottom. That isn't among the levels above, since the state at a charge of 0 misses being stable by 0.33 eV where it comes nearest. In that state the electron traps itself. 38% of its orbital is on one Te, with 17% on one Zn and 12% on one H nearby. The Te's bond to H, of 1.71 Å, lengthens by 0.32 Å, its 2 bonds to Zn, of 2.74 Å, shorten by 0.09 Å, and its bond to Cd, of 2.88 Å, shortens by 0.07 Å. The Te moves 0.23 Å relative to those neighbours.", "With the Fermi level at the valence-band top, the formation energy is 2.42 eV at a charge of 0. By these runs that charge is never stable.", "The remaining notes are on the crystal's structure and ground state.", "Another structure of this formula, one from the Materials Project in space group I-42d, lies 18 meV per atom below the crystal."]}, "run_times": {"this_property": ["Our DFT code, r²SCAN single point, 2 runs (4 atoms): 6 s (108 k-points) and 7 s (338 k-points) on 4 vCPUs (AMD EPYC).", "Our DFT code, r²SCAN single point with band energies, 3 runs (4 atoms): from 4 s (108 k-points, bands at 3 k-points) to 15 s (196 k-points, bands at 4 k-points) on 4 vCPUs (AMD EPYC), summing to 27 s.", "Our DFT code, HSE06 single point (4 atoms, 108 k-points): 17 s on 16 vCPUs (AMD EPYC).", "Our DFT code, r²SCAN DFPT Γ-point phonons, permittivity and Born charges with their ground state (4 atoms, 196 k-points, 784-point k-mesh for the density and further k-points of its own for the field's response): 33 s on 16 vCPUs (AMD EPYC).", "pydefect, finite-size charge corrections, 17 runs: 2 to 4 s each on 4 vCPUs (AMD EPYC), summing to 52 s.", "Its runs, timed or not, include those on the perfect crystal, and any on an element, but not those behind its hull of competing phases."]}}